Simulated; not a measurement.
{"film": "amorphous In–Ga–Zn oxide (In:Ga:Zn = 2:1:3)", "defect": "two added H, from a split H₂", "method": "Plane-wave PAW DFT in VASP 6.6.1, with the potentials In_d, Ga_d_GW, Zn, O and H, at 450 eV, in a periodic amorphous cell of about 72 metal atoms, made self-consistent at the one k-point (¼, ¼, ¼). Each run begins with a rough one in PBEsol, which in a charged cell gives a BRMIX warning, as it starts from neutral atoms. Every run is a single point at a structure that r²SCAN relaxed in our DFT code, in a cell that a learned potential had quenched. A defect's structure is a minimum from a search about one site. It needn't be the lowest there, nor its charge the stable one. The cell has one defect for about 100 O, and a uniform background cancels any charge. Its O are matched to the perfect film's by the least movement, which also names any vacant site, and a distance from the defect is from the nearest of that site and its H. r²SCAN and LAK are meta-GGAs, and HSE06 is a screened hybrid. A quadrupole coupling, as NMR sees it, is C_Q = eQV_zz/h, where V_zz is the largest principal value in size of the electric field gradient at the nucleus, with the atoms at rest and no spin. η is that tensor's asymmetry, from 0 to 1, and near 1 the sign of C_Q means little. Q is 2.85783 for ²H, −25.58 for ¹⁷O, 772 for ¹¹⁵In, 107 for ⁷¹Ga and 122 for ⁶⁷Zn, in mb (Pyykkö, Mol. Phys. 116, 1328, 2018), the last good to 8%. The cores are frozen, so their polarisation is left out. The atoms described are any H, any hydroxyl's O, the nearest metal to any H on metal and, where electrons are trapped, the nearby metal or pair of metals whose spheres gain most s electrons in r²SCAN. Beside an H, those must also match the metals that hold the electrons in our DFT code. If that leaves no O or no metal, the most changed one is added, which is that within 4 Å whose 1s level the defect moves most, up or down. In, Ga and Zn count as bonded to O within 2.65, 2.35 and 2.5 Å, and to H within 2.45, 2.2 and 2.25, and H to O within 1.3.", "film's_making": "The film is modelled by 7 cubic, periodic and stoichiometric cells of 162 atoms, with no surface and no hydrogen of their own. A learned potential cooled each from a melt, at 10 K/ps from 1,900 to 700 K, at no pressure. 3 more of this film's cells were dropped for beginning to crystallise. r²SCAN relaxed the cells to zero pressure, though a cube keeps a shear stress of about 1 GPa, and aged them: it put a vacancy (neutral, and +2) or a proton at each O, or a hydride beside each metal atom, relaxed, undid that and relaxed again, and kept any form that was over 0.04 eV lower with no O–O or metal–metal bond. A wider search can still find lower ones. A sputtered or ALD film isn't made so, and its structure may differ.", "known_errors": "Against PySCF's r²SCAN with all electrons in 11 small molecules, the gradients at In, Ga and Zn were on average 10 to 12% too small with the usual potentials, and 2 to 4% with semicore ones, which free the next s and p shells. With either they were about 4% too small at O, and 3% too large at H. In four cells of amorphous InGaZnO₄, semicore potentials raised In's by 10%, Ga's by 9% and Zn's by 4%. No value here is corrected for that. In five defects' cells with the usual potentials, a cutoff of 600 eV or four k-points moved an element's in r²SCAN by under 1% on average. No larger cell was tried, and no second code has repeated a film.", "lab_check": "Against seven measured couplings of Zn, Ga and O in crystalline oxides and hydroxides, r²SCAN's median miss was 20%, which misses our bar of 15%, LAK's 20% and HSE06's 18%. r²SCAN's were 20 to 26% too small at three Ga, 43% at the one Zn, and up to 17% too large at three O. With semicore potentials, which we tried afterwards, its median miss was 18%. We found none at In or H, or in a film.", "series": "Quadrupole couplings: split H₂ molecules in amorphous In–Ga–Zn oxide (In:Ga:Zn = 2:1:3)", "cell": {"name": "cell 1, site 151, from a later search", "atoms_with_no_defect": "In24 Ga12 Zn36 O90", "side_Å": 12.56, "film's_density_g/cm³": 6.06}, "charge": "0", "hydrogen_is": "one H on metal and a hydroxyl", "atoms_within_4_Å_of_the_defect_or_described_below,_by_their_numbers_in_this_cell,_xyz_in_Å": "H 162: 0.00 0.00 0.00; H 163: 0.68 -1.23 -0.81; O 115: -0.32 0.69 0.63; Zn 49: -0.61 -0.88 -1.86; Zn 60: 1.14 -2.77 -0.02; Zn 62: 0.88 -0.19 2.05; O 87: -2.11 -1.31 -0.55; O 93: -0.05 0.99 -2.37; In 7: -2.30 0.04 1.21; O 151: 3.00 -2.42 -0.98; O 109: 0.43 -2.07 1.79; In 20: -0.83 2.43 -1.09; O 108: -0.13 -4.04 -0.80; O 75: -0.32 -1.97 -3.48; Zn 45: 3.58 -0.75 -0.12; O 141: 2.69 0.23 1.41; Zn 71: 1.92 1.21 -2.47; Ga 31: 2.59 1.91 0.54; Zn 70: -0.03 -3.77 -2.82; O 128: 1.37 2.99 -0.49; O 150: 3.27 1.03 -1.13; In 14: -2.22 -3.49 -0.51; O 117: -1.27 3.51 0.56; O 120: 2.40 -3.88 1.26; Zn 64: 1.15 -1.43 -4.58; O 84: -2.14 -1.03 3.05; O 76: 2.21 0.22 -4.07; Zn 41: -1.25 -2.67 2.61; O 103: 1.89 -4.05 -3.36", "nuclei": [{"nucleus": "²H of atom 162", "is": "a hydroxyl's H", "neighbours_(and_how_many_O_each_metal_has)": "nearest O at 0.985 and 2.54 Å; its O has Zn at 2.06 Å (4 O), In at 2.17 Å (5 O), In at 2.50 Å (6 O); H at 1.62 Å", "C_Q_MHz": {"r²SCAN": 0.241, "LAK": 0.238, "HSE06": 0.243}, "η": {"r²SCAN": 0.07, "LAK": 0.07, "HSE06": 0.07}}, {"nucleus": "²H of atom 163", "is": "an H on metal", "neighbours_(and_how_many_O_each_metal_has)": "Zn at 1.70 Å (3 O), Zn at 1.80 Å (4 O); nearest O at 2.60 and 2.61 Å; H at 1.62 Å", "C_Q_MHz": {"r²SCAN": 0.049, "LAK": 0.05, "HSE06": 0.051}, "η": {"r²SCAN": 0.36, "LAK": 0.35, "HSE06": 0.36}}, {"nucleus": "¹⁷O of atom 115", "is": "a hydroxyl's O", "neighbours_(and_how_many_O_each_metal_has)": "Zn at 2.06 Å (4 O), In at 2.17 Å (5 O), In at 2.50 Å (6 O); H at 0.985 Å", "from_the_defect_Å": 0.98, "in_the_perfect_film": "Zn at 1.96 Å (4 O), In at 2.08 Å (5 O), In at 2.21 Å (6 O)", "moved_from_there_Å": 0.23, "in_the_perfect_film_in_r²SCAN": {"C_Q_MHz": 4.97, "η": 0.41}, "C_Q_MHz": {"r²SCAN": -4.71, "LAK": -5.06, "HSE06": -4.7}, "η": {"r²SCAN": 0.42, "LAK": 0.37, "HSE06": 0.4}}, {"nucleus": "⁶⁷Zn of atom 49", "is": "the nearest metal to an H on metal", "neighbours": "O at 1.97, 2.02 and 2.04 Å; H at 1.70 Å; nearest metal Zn at 2.99 Å", "from_the_defect_Å": 1.7, "in_the_perfect_film": "O at 1.94, 1.96, 2.01 and 2.21 Å; nearest metal Zn at 2.88 Å", "moved_from_there_Å": 0.39, "in_the_perfect_film_in_r²SCAN": {"C_Q_MHz": 28.0, "η": 0.8}, "C_Q_MHz": {"r²SCAN": -8.2, "LAK": -8.3, "HSE06": -8.4}, "η": {"r²SCAN": 0.7, "LAK": 0.69, "HSE06": 0.64}}], "other_atoms_within_4_Å": {"columns": "the atom (and its neighbours), its distance from the defect in Å, C_Q in MHz in the perfect film in r²SCAN, the same here in r²SCAN, LAK and HSE06, and η here in r²SCAN", "rows": ["Zn 60 (4 O and 1 H, was 4 O) 1.80 23.6 -5.0 -4.9 -5.0 0.68", "Zn 62 (4 O) 2.24 -10.5 15.2 15.5 15.5 0.42", "O 87 (In2Zn2) 2.54 1.55 1.91 1.84 2.00 0.64", "O 93 (InZn3) 2.57 1.64 -2.12 -2.00 -2.29 0.83", "In 7 (5 O) 2.60 -194 -208 -208 -222 0.85", "O 151 (InGaZn2, was GaZn2) 2.61 -1.99 -1.92 -1.88 -1.93 0.89", "O 109 (InZn3) 2.74 -2.18 -2.08 -2.00 -2.20 0.35", "In 20 (6 O) 2.79 -304 -358 -360 -382 0.34", "O 108 (In2Zn2) 2.93 -1.48 1.26 1.17 1.36 0.45", "O 75 (InZn3) 2.94 -1.58 -1.41 -1.36 -1.42 0.68", "Zn 45 (4 O) 3.01 18.4 -17.8 -18.1 -18.6 0.95", "O 141 (GaZn2, was InGaZn2) 3.04 -1.76 1.96 1.89 2.04 0.70", "Zn 71 (4 O) 3.20 18.2 18.2 18.6 18.7 0.88", "Ga 31 (5 O) 3.26 -10.7 -9.9 -10.0 -10.4 0.53", "Zn 70 (5 O) 3.32 -19.2 -19.4 -19.8 -20.0 0.47", "O 128 (InGa2Zn) 3.32 3.56 3.55 3.48 3.64 0.72", "O 150 (InGaZn2) 3.45 1.96 -1.98 -1.89 -2.13 0.88", "In 14 (6 O) 3.69 -104 92 91 96 0.90", "O 117 (In2Zn) 3.77 3.84 4.58 4.18 4.85 0.92", "O 120 (InGaZn2) 3.78 -3.14 -3.09 -2.94 -3.27 0.52", "Zn 64 (4 O) 3.80 21.4 23.7 24.1 24.1 0.72", "O 84 (In2Zn2) 3.86 -1.95 -2.12 -2.05 -2.28 0.79", "O 76 (GaZn3) 3.88 -1.48 -1.51 -1.39 -1.65 0.26", "Zn 41 (4 O) 3.93 24.9 23.2 23.6 23.6 0.73", "O 103 (InGaZn) 3.99 4.73 4.70 4.33 4.98 0.79"]}, "run_times": ["r²SCAN ground state, with core levels and field gradients, in VASP, 2 runs (162 to 164 atoms): 396 to 709 s each on 16 vCPUs (AMD EPYC).", "LAK ground state, with core levels and field gradients, in VASP (164 atoms): 680 s on 16 vCPUs (AMD EPYC).", "HSE06 ground state, with core levels and field gradients, in VASP (164 atoms): 3,441 s on 16 vCPUs (AMD EPYC)."]}